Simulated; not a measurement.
{"formula": "RbBCl3", "space_group": "Pnnm", "property": "spin–orbit splittings at the band edges", "method": {"name": "r²SCAN with spin–orbit coupling", "program": "dft", "known_error": "In our tests on 11 semiconductors with no atom heavier than tellurium, r²SCAN's split-off energies were typically 5% under the measured ones (in Carrier and Wei, arXiv:cond-mat/0403409), while its gaps are usually too narrow, and its spin splittings have had only one test against measurement (Sakano et al., arXiv:1205.3005)."}, "notes": ["The bands, and so the gap, were made self-consistent with spin–orbit coupling, with no atom moved.", "The crystal has an inversion, which with time reversal keeps every level twofold, so no band's spins are split.", "Coordinates of k are in the reciprocal axes of the conventional cell.", "The remaining notes are on the crystal's structure and ground state.", "The gap of a halide in r²SCAN+rVV10 is typically 25 to 35% too narrow, by our tests."], "values": {"r²SCAN_gap_without_the_coupling_eV": 5.38, "r²SCAN_gap_with_the_coupling_eV": 5.38, "valence_top_at": "zone-boundary point k = (0.5, 0.5, 0.5)", "conduction_bottom_at": "zone-boundary point k = (0, 0.5, 0.5)", "valence_spin_splitting_meV": 0, "valence_spin_splitting_coefficient_α_eV_Å": 0, "conduction_spin_splitting_meV": 0, "conduction_spin_splitting_coefficient_α_eV_Å": 0}, "structure": {"cell": {"a": 7.26, "b": 9.838, "c": 6.771}, "sites": [["Rb", "4g", 0.0204, 0.2469, 0], ["B", "4g", 0.4027, 0.5479, 0], ["Cl", "4g", 0.4585, 0.7362, 0], ["Cl", "8h", 0.2443, 0.0118, 0.2743]], "relaxed_in": "r²SCAN+rVV10", "starting_structure": "a calculated one from the Alexandria database"}, "ground_state": {"method": "r²SCAN+rVV10", "program": "dft", "energy_above_hull_meV_per_atom": 16, "magnetic_order": "none"}, "notes_on_the_results": {"notes": ["Without the coupling, neither edge is a threefold level that lies clear of the other bands, so no split-off energy is given."]}, "run_times": {"this_property": ["r²SCAN single point, 2 runs (20 atoms): 8 s (24 k-points) and 17 s (90 k-points) on 4 vCPUs (AMD EPYC).", "r²SCAN single point with band energies, 2 runs (20 atoms, 24 k-points): 11 s (bands at 33 k-points) and 12 s (bands at 58 k-points) on 16 vCPUs (AMD EPYC).", "r²SCAN+SOC single point with band energies (20 atoms, 24 k-points, with a search for the band edges over many further k-points): 19 s on 16 vCPUs (AMD EPYC).", "Together these used 13 vCPU-minutes."]}}